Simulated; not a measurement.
{"formula": "Ca2RhN2", "space_group": "C2/m", "property": "Bader charges", "method": {"name": "r²SCAN, with Bader's analysis of the density", "program": "our DFT code", "known_error": "In our tests on over 100 crystals, our DFT code's and VASP's mean charges of an element differed by 0.01 e in the median, and by about 0.3 e at most, in perchlorates, where our DFT code's match a calculation with all the electrons."}, "notes": ["Sites are numbered by element in the order of the structure's list, and are given only where an element's atoms differ by 0.05 e or more.", "A Bader charge is not an oxidation state: in a salt it's usually smaller, and in an alloy it also counts how the atoms share the space.", "Our own script averages the atoms' charges, and gives any maximum of the density on a bond between two like atoms of a non-metal or metalloid to those atoms.", "Electrons between the atoms, as in an electride, count as an atom's unless the density has a maximum there.", "The remaining notes are on the crystal's structure and ground state.", "r²SCAN can give a metal moments that are too large, or that the real one lacks, and can choose the wrong order."], "caution": "The crystal's structure or ground state is in some doubt; see the notes after the results.", "values": {"mean_charges_e": {"Ca": 1.43, "Rh": 0.08, "N": -1.47}, "charges_of_unlike_sites_e": {"N1": -1.61, "N2": -1.34}, "mean_basin_volumes_Å3": {"Ca": 12.9, "Rh": 23.1, "N": 14.9}}, "structure": {"cell": {"a": 10.948, "b": 4.93, "c": 6.781, "beta": 120.54}, "sites": [["Ca", "4i", 0.0386, 0, 0.2676], ["Ca", "4i", 0.3196, 0, 0.9007], ["Rh", "4i", 0.3667, 0, 0.3884], ["N", "4i", 0.1825, 0, 0.099], ["N", "4i", 0.4778, 0, 0.7146]], "relaxed_in": "r²SCAN", "starting_structure": "a calculated one from the Alexandria database"}, "ground_state": {"method": "r²SCAN", "program": "our DFT code", "energy_above_hull_meV_per_atom": 51, "magnetic_order": "antiferromagnetic"}, "notes_on_the_results": {"notes": ["The remaining notes are on the crystal's structure and ground state.", "In its magnetic order, a distortion strains the crystal by up to 0.2%, which is averaged out in the structure that is given.", "The ground state's bands, in r²SCAN, touch or overlap only slightly, and that functional can close a real gap.", "The ground state leaves out spin–orbit coupling, which is strong on Rh, and can change or remove the moments, and with them the order and any gap."]}, "run_times": {"this_property": ["Our DFT code, r²SCAN single point with Bader charges (20 atoms, 288 k-points, spin-polarised): 4.8 min on 16 vCPUs (Intel Xeon)."]}}